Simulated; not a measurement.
{"formula": "Bi4SiSe7", "space_group": "P-3m1", "property": "orbital make-up of the electronic states", "method": {"name": "r²SCAN+rVV10, with Löwdin's projections of the states", "program": "our DFT code", "known_error": "In our tests on 61 crystals, our DFT code and VASP agreed within 0.05 eV on a centre and 1 point on a share nine times in ten, but another choice of orbitals often changes a share by 10 to 60% of itself, and typically moves a centre by 0.1 eV, or by 0.3 for an early metal's d and 0.7 for a metal's p."}, "notes": ["Our DFT code projects the states on free atoms' orbitals, made orthogonal by Löwdin's method, and our own script averages over energy, so counts and shares are approximate.", "A shell's centre is the mean energy of the middle 80% of its filled states, over all its element's atoms, and its marks are the means around their 10% and 90% points. Its count includes its share of the bonds, so a formally empty shell has one too.", "Energies are from the valence-band top, and states are counted down to −17 eV. A shell may have gaps between its marks, so its centre is a mean and needn't be a level. Weight in a distant band can pull a mark far out, and the centre too.", "The shares of the highest filled and the lowest empty state are means over any states that are degenerate with them. Those within 0.3 eV can differ, since a flatter band nearby can outweigh that state.", "The rest of the states lies in shells that aren't named, such as most elements' outer s, or in no orbital, as between the atoms.", "These states are calculated without spin–orbit coupling, which would split Bi 6p and Se 4p, and could mix or swap the make-up of the band edges.", "The remaining notes are on the crystal's structure and ground state.", "The ground state's two gaps alone don't show whether spin–orbit coupling has inverted the bands.", "Without spin–orbit coupling, the gap in r²SCAN+rVV10 of a compound of Pb, Bi or Po can be far wider than the real one, as it is in PbTe and Bi₂Te₃.", "With spin–orbit coupling a gap in r²SCAN+rVV10 is usually too narrow, unless the bands are inverted, so it needn't be nearer the real one than the gap without."], "structure": {"cell": {"a": 4.093, "c": 22.798}, "sites": [["Bi", "2d", "1/3", "2/3", 0.152], ["Bi", "2d", "1/3", "2/3", 0.4143], ["Si", "1a", 0, 0, 0], ["Se", "1b", 0, 0, 0.5], ["Se", "2c", 0, 0, 0.2214], ["Se", "2d", "1/3", "2/3", 0.655], ["Se", "2d", "1/3", "2/3", 0.9355]], "relaxed_in": "r²SCAN+rVV10", "starting_structure": "a calculated one from the Alexandria database"}, "values": {"filled_shells": {"Bi 6s": {"electrons_per_atom": 2.0, "centre_eV": -10.59, "lower_mark_eV": -13.9, "upper_mark_eV": -4.0}, "Bi 6p": {"electrons_per_atom": 2.4, "centre_eV": null, "lower_mark_eV": null, "upper_mark_eV": -2.0}, "Si 3p": {"electrons_per_atom": 1.9, "centre_eV": null, "lower_mark_eV": null, "upper_mark_eV": -1.9}, "Se 4p": {"electrons_per_atom": 4.5, "centre_eV": -2.68, "lower_mark_eV": -5.6, "upper_mark_eV": -0.8}}, "shares_within_0.3_eV_of_the_valence_band_top_percent": {"Se 4p": 67, "Bi 6p": 6, "Bi 6s": 4, "the rest": 23}, "shares_within_0.3_eV_of_the_conduction_band_bottom_percent": {"Bi 6p": 37, "Si 3p": 31, "Se 4p": 11, "Bi 6s": 1, "the rest": 20}, "shares_of_the_highest_filled_state_percent": {"Se 4p": 71, "Bi 6s": 7, "Bi 6p": 2, "the rest": 19}, "shares_of_the_lowest_empty_state_percent": {"Bi 6p": 39, "Si 3p": 35, "Se 4p": 3, "the rest": 23}}, "ground_state": {"method": "r²SCAN+rVV10", "program": "our DFT code", "energy_above_hull_meV_per_atom": 112, "magnetic_order": "none"}, "notes_on_the_results": {"notes": ["Part of Bi 6p lies far down, among the s bands, which pull its lower mark down to −11.1 eV, and can pull its centre too, which comes out at −4.13 eV, so neither is given as a value.", "Part of Si 3p lies far down, among the s bands, which pull its lower mark down to −12.6 eV, and can pull its centre too, which comes out at −4.38 eV, so neither is given as a value."]}, "run_times": {"this_property": ["Our DFT code, r²SCAN+rVV10 single point with density of states (12 atoms, 192 k-points, 768-point k-mesh for the density of states): 25 s on 16 vCPUs (AMD EPYC)."]}}